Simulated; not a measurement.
{"material": "amorphous Ta₉₀Nb₁₀ oxide", "family": "optical oxide films and glasses", "design": {"base": "Ta", "second": "Nb", "second_percent": 10, "third": null, "third_percent": 0, "fourth": null, "fourth_percent": 0}, "nominal_atomic_percent": {"Nb": 2.86, "O": 71.43, "Ta": 25.71}, "method": "The learned potential PET-MAD-S 1.6 cooled 6 melts of about 98 atoms (starting temperature 4100 to 4500 K) at 90 to 98 K/ps, with its pressure corrected to DFT's, to 45% of their starting temperature, and then to 300 K in a few ps. r²SCAN+rVV10 then relaxed each glass's atoms and volume at 0 K. Springs kept the hot anions from pairing. So fast a quench leaves more disorder than a real glass has, and the composition may really crystallise or unmix. VASP then calculated the cells in r²SCAN+rVV10 at one k-point, without spin. A cell counts as relaxed if no force is over 0.15 eV/Å. A learned potential proposes how the ions follow a strain or a field, and directions in which it slides are pinned. That can leave one cell's modulus a fifth too high. The moduli are Voigt's averages, an upper bound. Neighbours are counted within 1.32 times the cation's usual distance to its three nearest anions, and their means are over the cations. The mean bond length averages each kind of bond's median. The formation energy is from the elements' crystals and molecules, whose runs had their own cutoff and k-meshes, with no correction. The electrons' responses are plain r²SCAN's. The spectrum is of independent electrons on a finer mesh, with the empty bands raised by HSE06's shift. Tauc's line is fitted where α is 30,000 to 200,000 per cm, and no gap is given where it ends well below the cells' lowest transitions. The index is at 633 nm, from ε∞ in a finite field, with that spectrum's dispersion.", "check_against_measurements": {"summary": "Against measurements on dense films and bulk glasses of oxides and oxynitrides, this method's mean error, and its root-mean-square error in a change, were: density 1% low and 5% (45 cases); Young's modulus 18% low and 21% (29 cases); index 1% high and 3% (34 cases); dielectric constant κ 3% low and 37% (76 cases); Tauc gap 13% low and 23% (31 cases, and 1 with no value). Over amorphous materials of all sorts, they were 1% high and 2% for 50 bond lengths, and 1% high and 13% for 53 coordination numbers. No formation energy or thermal conductivity was compared.", "properties": {"density": {"bar": "met", "least_change_taken_as_resolved": "12%"}, "Young's modulus": {"bar": "missed, with an error in a change of 21% (23% among films), against a bar of 11% and 64% for predicting no change", "least_change_taken_as_resolved": "26%"}, "refractive index": {"bar": "missed, with an error in a change of 4.1% among films, against a bar of 3.5% and 19% for predicting no change", "least_change_taken_as_resolved": "7%"}, "dielectric constant κ": {"bar": "missed, with an error in a change of 37% (45% among films), against a bar of 15% and 90% for predicting no change", "least_change_taken_as_resolved": "57%"}, "Tauc gap": {"bar": "missed, with an error in a change of 23%, against a bar of 9% and 39% for predicting no change", "least_change_taken_as_resolved": "26%"}, "mean bond length": {"bar": "missed, with an error in a change of 2.7% among films, against a bar of 2% and 22% for predicting no change", "least_change_taken_as_resolved": "4%"}, "mean coordination number": {"bar": "missed, with an error in a change of 13% (15% among films), against a bar of 10% and 69% for predicting no change", "least_change_taken_as_resolved": "17%"}}}, "density_g_per_cm3": {"mean": 7.149, "standard_error": 0.094, "cells": 6}, "youngs_modulus_gpa": {"mean": 92.62, "standard_error": 3.057, "cells": 6}, "refractive_index": {"mean": 2.101, "standard_error": 0.01, "cells": 4}, "static_dielectric_constant": {"mean": 18.566, "standard_error": 0.305, "cells": 4}, "tauc_gap_ev": {"mean": 4.513, "standard_error": 0.04, "cells": 4}, "mean_coordination": {"mean": 5.655, "standard_error": 0.035, "cells": 6}, "mean_bond_length_angstrom": {"mean": 1.959, "standard_error": 0.001, "cells": 6}, "formation_energy_ev_per_atom": {"mean": -3.008, "standard_error": 0.005, "cells": 6}, "reuss_lower_bound_on_youngs_modulus_gpa": 81.308, "neighbours": {"Nb": {"O": {"number": 5.471, "median_distance_angstrom": 1.941}}, "O": {"Nb": {"number": 0.221, "median_distance_angstrom": 1.941}, "Ta": {"number": 2.04, "median_distance_angstrom": 1.961}}, "Ta": {"O": {"number": 5.675, "median_distance_angstrom": 1.961}}}, "spectrum": {"note": "Near and below the gap it includes the defect states that so fast a quench leaves.", "photon_energy_ev": [3.5, 4.0, 4.5, 5.0, 5.5, 6.0, 6.5, 7.0, 7.5], "epsilon_2": [0.0, 0.0, 0.034, 0.631, 2.574, 4.633, 5.482, 5.464, 5.217]}, "notes_on_the_results": {"remarks": ["HSE06's highest filled and lowest empty levels at Γ, which may be a defect's, lie 4.59, 4.14, 4.37, 4.50 eV apart in the cells. It puts the six levels on each side of the gap 1.05 eV further apart, on average, than r²SCAN does.", "Tauc's line is fitted to the cells' mean r²SCAN spectrum of independent electrons, raised by that much, where α is 30,000 to 200,000 cm⁻¹. α first reaches 10,000 cm⁻¹ at 4.65 eV and 100,000 cm⁻¹ at 5.20 eV.", "The cells' own indices are 2.128, 2.092, 2.083, 2.101, and those cells' mean density is 7.070 g/cm³."]}, "run_times": ["melt and quench on the learned potential PET-MAD-S 1.6 (with VASP's single points, to correct its pressure), 6 runs (98 atoms): 4,353 to 10,570 s each on 4 vCPUs (AMD EPYC, Intel Xeon).", "r²SCAN+rVV10 relaxation in VASP, 6 runs (98 atoms): 650 to 1,570 s each on 16 vCPUs (AMD EPYC, Intel Xeon).", "r²SCAN response to a field in VASP, 4 runs (98 atoms): 1,392 to 4,024 s each on 16 vCPUs (AMD EPYC, Intel Xeon).", "r²SCAN+rVV10 force constants in VASP, 4 runs (98 atoms): 490 to 1,054 s each on 16 vCPUs (AMD EPYC, Intel Xeon).", "r²SCAN+rVV10 elastic constants in VASP, 6 runs (98 atoms): 832 to 1,708 s each on 16 vCPUs (AMD EPYC, Intel Xeon).", "HSE06 levels in VASP, 4 runs (98 atoms): 247 to 406 s each on 16 vCPUs (AMD EPYC, Intel Xeon).", "r²SCAN optical spectrum in VASP, 4 runs (98 atoms): 523 to 1,354 s each on 16 vCPUs (AMD EPYC, Intel Xeon)."]}